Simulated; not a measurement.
{"formula": "CsGe", "space_group": "I4_1/acd", "property": "band gap under pressure", "method": {"name": "r²SCAN, from cells of slightly less and more volume with the shape and atoms relaxed, at 0 K", "program": "dft", "known_error": "In our tests of r²SCAN on nine mostly stiff crystals without moments, the gap's dE/d ln V was on average 1.0 eV from the measured one and its dE/dP 7 meV per GPa, though a soft crystal's error per GPa can be many times that."}, "notes": ["The remaining notes are on the crystal's structure and ground state.", "A real form can lie above another if it is made at high pressure or temperature. DFT can also misrank two forms, as r²SCAN puts rutile above anatase, and hcp Co above bcc.", "The gap in r²SCAN is typically 20 to 30% too narrow, by our tests."], "caution": "Some of these results are doubtful; see the notes after them.", "structure": {"origin_choice": 2, "cell": {"a": 11.542, "c": 18.755}, "sites": [["Cs", "16e", 0.1422, 0, 0.25], ["Cs", "16f", 0.1199, 0.3699, 0.125], ["Ge", "32g", 0.0586, 0.1552, 0.4232]], "relaxed_in": "r²SCAN", "starting_structure": "a calculated one from the Materials Project"}, "values": {"gap_slope_with_pressure_meV_per_GPa": -38.9, "gap_slope_with_log_volume_eV": 0.58, "least_direct_gap_slope_with_log_volume_eV": 1.66, "hydrostatic_bulk_modulus_GPa": 14.9}, "ground_state": {"method": "r²SCAN", "program": "dft", "energy_above_hull_meV_per_atom": 12, "band_gap_eV": 1.23, "magnetic_order": "none"}, "notes_on_the_results": {"notes": ["With 2% less and more volume (steps of 0.02 in ln V), and the shape and atoms relaxed, the pressure changes by +0.31 and −0.28 GPa, which is a bulk modulus of 14.9 GPa. Each 1% of volume changes a by 0.34% and c by 0.31%.", "The r²SCAN gap changes by −13 meV when squeezed and by +10 meV when stretched, so dE/d ln V is 0.58 eV and dE/dP is −38.9 meV per GPa.", "The least direct gap changes by −34 meV when squeezed and by +32 meV when stretched, so its dE/d ln V is 1.66 eV and its dE/dP is −111.4 meV per GPa.", "A slope of under 1 eV in the volume is within the method's error, so even its sign is unsure.", "The remaining notes are on the crystal's structure and ground state.", "The crystal lies 12 meV per atom above another structure of this formula, a measured one (COD 8102919) in space group P-43n."]}, "run_times": {"this_property": ["r²SCAN relaxation in a fixed cell, 5 runs (32 atoms, 32 k-points): from 9 s (1 step) to 33 s (3 steps) on 16 vCPUs, summing to 1.8 min.", "r²SCAN single point with band energies, 3 runs (32 atoms, 2×2×2 k-mesh, bands at 10 k-points): 8 to 31 s each on 16 vCPUs, summing to 47 s.", "Together these used 42 vCPU-minutes."]}}